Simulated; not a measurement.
{"formula": "Bi12TiO20", "space_group": "I23", "property": "a calculation that gave no result", "of": "the gap's shift by zero-point motion and by warming, and its slope", "method": {"name": "the gap with temperature, starting from the crystal as relaxed in r²SCAN", "program": "Our DFT code; VASP 6.6.1", "settings": {"functional": "r2SCAN"}, "in_general": "Second-order perturbation theory (Allen, Heine and Cardona, non-adiabatic) shifts the ground state's band edges by PBEsol's or r²SCAN's harmonic phonons, corrected for long polar waves. Thermal expansion comes from a learned potential, which relaxes the crystal itself, and its effect from the ground state's method. Anharmonicity, spin–orbit coupling and excitons are omitted. PBE's zero-point shifts mostly lie within 25% of measured ones (Miglio and others, 2020), and slopes are usually too gentle. A run that names no functional takes r²SCAN where the tool allows that for the crystal, and otherwise PBEsol. In our tests on 15 crystals, r²SCAN's zero-point shifts were 40% over measured ones at the median. PBEsol's shifts are ABINIT's or Quantum ESPRESSO 7.5's, with our own pseudopotentials. r²SCAN's are VASP's, from displaced supercells. Our scripts join the sums and work out α, the expansion, supercells' force constants and, outside ABINIT, the longest waves."}, "notes": ["Its times may leave out other runs that it had begun."], "structure": {"cell": {"a": 10.217}, "sites": [["Bi", "24f", 0.0159, 0.1769, 0.3189], ["Ti", "2a", 0, 0, 0], ["O", "8c", 0.1932, 0.1932, 0.1932], ["O", "8c", 0.3967, 0.3967, 0.3967], ["O", "24f", 0.0125, 0.3667, 0.7478]], "relaxed_in": "r²SCAN", "starting_structure": "a calculated one from the Materials Project"}, "notes_on_the_results": {"notes": ["It was stopped before it finished."]}, "run_times": {"this_calculation": ["Our DFT code, r²SCAN single point (33 atoms, 3×3×3 k-mesh): 15 s on 4 vCPUs (AMD EPYC).", "Our DFT code, r²SCAN DFPT permittivity and Born charges with their ground state (33 atoms, 3×3×3 k-mesh, 4×4×4 k-mesh for the field's response in a reduced basis): 75 s on one H100 GPU."]}}